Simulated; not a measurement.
{"formula": "CaScNi4", "space_group": "F-43m", "property": "orbital make-up of the electronic states", "method": {"name": "r²SCAN, with Löwdin's projections of the states", "program": "our DFT code", "known_error": "In our tests on 61 crystals, our DFT code and VASP agreed within 0.05 eV on a centre and 1 point on a share nine times in ten, but another choice of orbitals often changes a share by 10 to 60% of itself, and typically moves a centre by 0.1 eV, or by 0.3 for an early metal's d and 0.7 for a metal's p."}, "notes": ["Our DFT code projects the states on free atoms' orbitals, made orthogonal by Löwdin's method, and our own script averages over energy, so counts and shares are approximate.", "A shell's centre is the mean energy of the middle 80% of its filled states, over all its element's atoms, and its marks are the means around their 10% and 90% points. Its count includes its share of the bonds, so a formally empty shell has one too.", "Energies are from the Fermi level, and states are counted down to −12 eV, or −17 for Sc 3d. A shell may have gaps between its marks, so its centre is a mean and needn't be a level. Weight in a distant band can pull a mark far out, and the centre too.", "Densities of states are of both spins, and are converged to about 5%, except beside narrow peaks and in dips. Those at the Fermi level are averaged over about 0.1 eV, so beside a steep edge they take in its tail.", "The rest of the states lies in shells that aren't named, such as most elements' outer s, or in no orbital, as between the atoms. Most metals' empty p shells aren't projected on, so their neighbours' counts and shares take in part of that weight.", "The empty d shell of Ca is projected on for the shares, and not for the counts.", "The d shells of Ca and Sc are wide enough to take in part of the neighbours' states, so their weight in the filled states and at the Fermi level can be too high."], "structure": {"cell": {"a": 6.974}, "sites": [["Ca", "4a", 0, 0, 0], ["Sc", "4c", 0.25, 0.25, 0.25], ["Ni", "16e", 0.6245, 0.6245, 0.6245]], "relaxed_in": "r²SCAN", "starting_structure": "a calculated one from the Alexandria database"}, "values": {"filled_shells": {"Sc 3d": {"electrons_per_atom": 2.0, "centre_eV": -2.11, "lower_mark_eV": -4.0, "upper_mark_eV": -0.4}, "Ni 3d": {"electrons_per_atom": 8.9, "centre_eV": -1.84, "lower_mark_eV": -3.2, "upper_mark_eV": -0.6}}, "states_at_the_fermi_level_per_eV_per_atom": 1.01, "mean_states_per_eV_per_atom_in_ranges_from_the_fermi_level": {"−1.5 to 0 eV": 1.68, "−0.3 to 0 eV": 1.16, "0 to 0.3 eV": 0.5, "0 to 1.5 eV": 0.65}, "shares_at_the_fermi_level_percent": {"Ni 3d": 68, "Sc 3d": 10, "Ca 3d": 5, "the rest": 17}, "states_at_the_fermi_level_per_eV_per_atom_of_its_element": {"Ca 3d": 0.29, "Sc 3d": 0.62, "Ni 3d": 1.03}}, "ground_state": {"method": "r²SCAN", "program": "our DFT code", "energy_above_hull_meV_per_atom": 44, "magnetic_order": "none"}, "notes_on_the_results": {"notes": ["Within 1.5 eV of the Fermi level the density of states, per eV and atom and averaged over about 0.1 eV, is highest (3.50) at −1.00 eV. It stays above half of that from −1.23 to −0.68 eV. Within 1.5 eV of the Fermi level it is lowest (0.32) at +0.25 eV."]}, "run_times": {"this_property": ["Our DFT code, r²SCAN single point with density of states, 2 runs (6 atoms, 9×9×9 k-mesh, 16×16×16 k-mesh for the density of states): 27 to 28 s each on 4 vCPUs (AMD EPYC).", "Of these, the runs added for the analysis of the shells (methods run: r²SCAN) used 1.9 vCPU-minutes.", "Of these, the runs added for the analysis of the Fermi level (methods run: r²SCAN) used 1.8 vCPU-minutes.", "A calculation may also rest on runs that weren't added for it."]}}